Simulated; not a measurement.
{"formula": "SrAlSiN3", "space_group": "P2_1", "property": "Bader charges", "method": {"name": "r²SCAN, with Bader's analysis of the density", "program": "our DFT code", "known_error": "In our tests on over 100 crystals, our DFT code's and VASP's mean charges of an element differed by 0.01 e in the median, and by about 0.3 e at most, in perchlorates, where our DFT code's match a calculation with all the electrons."}, "notes": ["Sites are numbered by element in the order of the structure's list, and are given only where an element's atoms differ by 0.05 e or more.", "A Bader charge is not an oxidation state: in a salt it's usually smaller, and in an alloy it also counts how the atoms share the space.", "Our own script averages the atoms' charges, and gives any maximum of the density on a bond between two like atoms of a non-metal or metalloid to those atoms.", "The remaining notes are on the crystal's structure and ground state.", "The gap in r²SCAN is typically 20 to 30% too narrow, by our tests."], "values": {"mean_charges_e": {"Sr": 1.5, "Al": 2.49, "Si": 3.15, "N": -2.38}, "charges_of_unlike_sites_e": {"N1": -2.4, "N2": -2.33, "N3": -2.41}, "mean_basin_volumes_Å3": {"Sr": 16.3, "Al": 3.8, "Si": 3.3, "N": 16.6}}, "structure": {"cell": {"a": 5.692, "b": 5.16, "c": 5.725, "beta": 119.35}, "sites": [["Sr", "2a", 0.1835, 0, 0.1891], ["Al", "2a", 0.4737, 0.982, 0.8266], ["Si", "2a", 0.1708, 0.4875, 0.5277], ["N", "2a", 0.1386, 0.1572, 0.6033], ["N", "2a", 0.2831, 0.5005, 0.2996], ["N", "2a", 0.3825, 0.6331, 0.8354]], "relaxed_in": "r²SCAN", "starting_structure": "a calculated one from the Materials Project"}, "ground_state": {"method": "r²SCAN", "program": "our DFT code", "energy_above_hull_meV_per_atom": 6, "magnetic_order": "none"}, "run_times": {"this_property": ["Our DFT code, r²SCAN single point with Bader charges (12 atoms, 256 k-points): 24 s on 4 vCPUs (AMD EPYC)."]}}